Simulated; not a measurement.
{"formula": "ZnP2O6", "space_group": "C2/c", "property": "point defect", "of": {"defect": "O vacancy", "site": ["O", "8f", 0.148, 0.494, 0.4584]}, "method": {"name": "r²SCAN supercell at one k-point, searched from several starting structures in PBEsol, corrected for its size, and set against HSE06's band edges", "program": "VASP 6.6.1, with our DFT code for the band edges and the permittivity, and pydefect 0.10.1 for the correction", "known_error": "Seven anion vacancies' levels were 0.6 eV from measured ones on average; formation energies were 0.5 eV off for Schottky and Frenkel pairs, nearly all in halides, and a like calculation of neutral oxygen vacancies was 0.8 eV off."}, "notes": ["The remaining notes are on the crystal's structure and ground state.", "The gap in r²SCAN is typically 20 to 30% too narrow, by our tests."], "caution": "Some of these results are doubtful; see the notes after them.", "structure": {"cell": {"a": 9.752, "b": 8.874, "c": 4.982, "beta": 108.44}, "sites": [["Zn", "4e", 0, 0.117, 0.25], ["P", "8f", 0.2132, 0.4101, 0.241], ["O", "8f", 0.125, 0.0734, 0.6578], ["O", "8f", 0.148, 0.494, 0.4584], ["O", "8f", 0.1495, 0.2571, 0.191]], "relaxed_in": "r²SCAN", "starting_structure": "a measured one from the Crystallography Open Database"}, "values": {"host_band_gap_eV": 7.08, "stable_charges": [2, 0, -1, -2], "further_charges_may_be_stable": true, "transition_levels": [{"charges": "+2/0", "above_valence_band_eV": 3.04, "below_conduction_band_eV": 4.04}, {"charges": "0/-1", "above_valence_band_eV": 5.49, "below_conduction_band_eV": 1.59}, {"charges": "-1/-2", "above_valence_band_eV": 5.79, "below_conduction_band_eV": 1.29}], "formation_energy_with_fermi_level_at_valence_band_top_eV": {"+2": -4.4, "0": 1.67, "-1": 7.16, "-2": 12.96}, "formation_energy_with_fermi_level_in_mid_gap_eV": 1.67, "growth_for_these_energies": {"favours_the_defect": "most", "chemical_potentials_from_elements_at_0_K_eV": {"O": -3.16}, "in_equilibrium_with": ["solid ZnP₂ from the Materials Project"]}, "opposite_growth": {"chemical_potentials_from_elements_at_0_K_eV": {"O": -1.1}, "in_equilibrium_with": ["O₂ gas at 1000 K and 1 bar"], "adds_to_formation_energy_eV": 2.06}, "unpaired_electrons": {"+2": 0, "0": 0, "-1": 1, "-2": 0}, "capture_of_a_carrier": {"charge_before": -1, "captures": "hole", "zero_phonon_line_eV": 5.49, "relaxation_energy_eV": 1.8, "mean_phonon_energy_meV": 63, "huang_rhys_factor": 28.5, "classical_barrier_to_nonradiative_capture_eV": 1.89, "emission_peak_if_radiative_eV": 3.69, "emission_width_at_300_K_eV": 0.87}}, "ground_state": {"method": "r²SCAN", "program": "our DFT code", "energy_above_hull_meV_per_atom": 0, "magnetic_order": "none"}, "notes_on_the_results": {"notes": ["Charges from +2 to −2 were calculated, in a supercell of 72 atoms whose images lie 9.8 Å apart. There, at one mean-value k-point, away from Γ, VASP relaxed 16 defect structures with PBEsol, and then, with r²SCAN, the best at each charge that the defect held. A relaxation stops, often at its first step in the second functional, once it is predicted to gain under 4 meV more in the first or 8 meV in the second, and that gain is counted. One that runs out of steps may have up to 50 meV left. The size correction (after Kumagai and Oba) uses a static permittivity of 5.6 to 7.5 by axis. Of three sites it is on the one that is lowest at a charge of +2, by 0.29 and 0.90 eV in PBEsol. Its other charges were started only there, and on another site its levels may differ.", "Aligned by the mean electrostatic potential, HSE06's valence-band top lies 0.98 eV below r²SCAN's, and its conduction-band bottom 0.42 eV above r²SCAN's, whose gap is 5.68 eV with the supercell's settings. Unless it is said below, a deep level stays put while those edges move, so its depth changes by that edge's shift.", "The level (+2/0) takes more than one electron at once (negative U), and there the charge +1 lies 1.58 eV higher.", "At a charge of +2, one P atom nearby moves 1.0 Å away from the site, and then has 4 O at 1.47 to 1.72 Å, while one other P atom moves 0.9 Å away from the site. At a charge of 0, its 2 nearest P (at first 1.60 Å away) move about 0.25 Å inwards. At a charge of −1, with one unpaired electron and 69% of the atoms' spin on two P and one O, its 2 nearest P (at first 1.60 Å away) move about 0.1 Å inwards. At a charge of −2, its 2 nearest P (at first 1.60 Å away) move by under 0.05 Å on average.", "At a charge of −1 the defect can capture a hole from the valence-band top, which frees 5.49 eV. The atoms then move, by 4.4 amu^½ Å in mass-weighted distance, and give 1.80 eV to phonons, so the emission peaks at 3.69 eV. Of that relaxation, 0.44 eV is the correction for the cell's size, mostly for the ions' polarisation beyond it. The motion and its forces are only those within the cell. By the forces that set off that motion, the phonons' mean energy is 63 meV, and so the Huang–Rhys factor is 29. That makes the band 0.79 eV wide at half its height in the cold, and 0.87 eV at 300 K. The two states' parabolas cross 1.9 eV up, which is the classical barrier to capture without light. Any error in HSE06's gap passes into these energies. Stiff modes rule the phonons' mean energy, so the Huang–Rhys factor is a lower bound. The hole is taken from its band's edge, though by this method it first traps itself in this crystal, by 0.80 eV, which would lower the zero-phonon line by as much. In our tests in GaN, this method's emission peaks were 0.15 to 0.9 eV too low.", "A separate search, for the crystal's neutral vacancies, which our DFT code relaxed from a learned potential's guesses, found this defect lower, with a formation energy at the valence-band top of 1.12 eV at a charge of 0, though perhaps on another site. So a stable charge or a level may be missing or wrong here.", "With the Fermi level at the valence-band top, the formation energy is 0.22 eV at a charge of +1. By these runs that charge is never stable.", "O₂ is taken as no richer than at 1000 K and 1 bar, and all else is at 0 K. With the Fermi level less than 2.20 eV above the valence-band top, or less than 0.60 eV below the conduction-band bottom, its energy is below zero, so it would form until it had pushed the Fermi level back.", "Only the nearest neighbours are listed, so longer bonds may be left out. HSE06 often makes so wide a gap too narrow, by a few tenths of an eV or, in the widest, by over 2 eV, so levels may lie further from one edge or both than is given, and one just inside the true gap may be missed. The edges' error also passes into the formation energies of charged states, and of those with a shallow or localised carrier."]}, "run_times": {"this_property": ["Our DFT code, r²SCAN single point (18 atoms, 48 k-points): 9 s on 4 vCPUs (AMD EPYC).", "Our DFT code, HSE06 single point with band energies (18 atoms, 30 k-points, bands at 3 k-points): 57 s on 16 vCPUs (AMD EPYC).", "Our DFT code, r²SCAN single point with band energies (18 atoms, 90 k-points, bands at 4 k-points): 16 s on 4 vCPUs (AMD EPYC).", "Our DFT code, r²SCAN DFPT Γ-point phonons, permittivity and Born charges with their ground state (18 atoms, 48 k-points, further k-points of its own for the field's response): 29 s on 16 vCPUs (AMD EPYC).", "pydefect, finite-size charge corrections, 17 runs: 2 to 4 s each on 4 vCPUs, summing to 41 s.", "Its runs, timed or not, include those on the perfect crystal, and any on an element, but not those behind its hull of competing phases."]}}